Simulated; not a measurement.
{"formula": "Ca2Pt4Ge3P", "space_group": "P-4m2", "property": "Bader charges", "method": {"name": "r²SCAN, with Bader's analysis of the density", "program": "our DFT code", "known_error": "In our tests on over 100 crystals, our DFT code's and VASP's mean charges of an element differed by 0.01 e in the median, and by about 0.3 e at most, in perchlorates, where our DFT code's match a calculation with all the electrons."}, "notes": ["Sites are numbered by element in the order of the structure's list, and are given only where an element's atoms differ by 0.05 e or more.", "A Bader charge is not an oxidation state: in a salt it's usually smaller, and in an alloy it also counts how the atoms share the space.", "Our own script averages the atoms' charges, and gives any maximum of the density on a bond between two like atoms of a non-metal or metalloid to those atoms.", "Electrons between the atoms, as in an electride, count as an atom's unless the density has a maximum there.", "The values leave out spin–orbit coupling."], "values": {"mean_charges_e": {"Ca": 1.46, "Pt": -0.96, "Ge": 0.37, "P": -0.19}, "charges_of_unlike_sites_e": {"Pt1": -0.9, "Pt2": -0.89, "Pt3": -1.03}, "mean_basin_volumes_Å3": {"Ca": 13.6, "Pt": 23.5, "Ge": 15.9, "P": 17.0}}, "structure": {"cell": {"a": 4.369, "c": 9.733}, "sites": [["Ca", "2g", 0, 0.5, 0.2583], ["Pt", "1a", 0, 0, 0], ["Pt", "1b", 0.5, 0.5, 0], ["Pt", "2g", 0, 0.5, 0.6162], ["Ge", "1c", 0.5, 0.5, 0.5], ["Ge", "2g", 0, 0.5, 0.8712], ["P", "1d", 0, 0, 0.5]], "relaxed_in": "r²SCAN", "starting_structure": "a calculated one from the Alexandria database"}, "ground_state": {"method": "r²SCAN", "program": "our DFT code", "energy_above_hull_meV_per_atom": 70, "magnetic_order": "none"}, "run_times": {"this_property": ["Our DFT code, r²SCAN single point with Bader charges (10 atoms, 486 k-points): 44 s on 4 vCPUs (AMD EPYC)."]}}